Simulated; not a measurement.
{"formula": "AgCuAl2S4", "space_group": "I-42m", "property": "pair of antisites", "of": {"defect": "Ag and Cu on each other's sites", "charge": 0}, "method": {"name": "r²SCAN supercell, relaxed in a fixed cell", "program": "dft", "known_error": "It wasn't checked against measurement; in our tests larger cells changed it by up to 0.52 eV, and may change it by more where the two atoms aren't neighbours or leave their sites."}, "notes": ["Two nearby atoms of unlike elements, from among Ag, Al and Cu, were exchanged in a supercell of 64 atoms that repeats every 10.6 Å, and all atoms were relaxed in the fixed cell.", "Only the neutral defect was calculated, though in a crystal with a gap a charged one may cost less.", "The remaining notes are on the crystal's structure and ground state.", "r²SCAN puts Cu's and Ag's filled d levels too high, so such a compound's gap is typically 0.6 to 1.1 eV too narrow, and can close."], "structure": {"cell": {"a": 5.307, "c": 11.192}, "sites": [["Ag", "2a", 0, 0, 0], ["Cu", "2b", 0, 0, 0.5], ["Al", "4d", 0, 0.5, 0.25], ["S", "8i", 0.2329, 0.2329, 0.3651]], "relaxed_in": "r²SCAN", "starting_structure": "a calculated one from the Alexandria database"}, "values": {"energy_to_exchange_two_nearby_atoms_eV": 0.13}, "ground_state": {"method": "r²SCAN", "program": "dft", "energy_above_hull_meV_per_atom": 39, "magnetic_order": "none"}, "notes_on_the_results": {"notes": ["The cheapest pair is Ag–Cu (3.75 Å), whose exchange takes 0.13 eV.", "The mean distance to the atoms that were nearest to each site goes from 2.51 to 2.33 Å with Cu on Ag's site (4 S) and from 2.31 to 2.49 Å with Ag on Cu's site (4 S).", "The crystal's gap in r²SCAN is 1.82 eV, and the swap leaves no level deep in it, and no free electrons or holes.", "A learned potential (PET-OMat) gave DFT its first guess, and found no other low minimum by pushing the atoms around this pair, leaving aside any in which it goes back. Further pairs were relaxed only with that potential, which puts Al–Cu (3.86 Å) and Ag–Al (3.86 Å) higher, though it can misrank them."]}, "run_times": {"this_property": ["The learned potential PET-OMat, relaxations of a supercell with an antisite pair (64 atoms, 3 defect positions): 37 s on 16 vCPUs (Intel Xeon).", "r²SCAN relaxation in a fixed cell, 2 runs (64 atoms, 9 k-points, 4 steps): 20 to 22 s each on 16 vCPUs (AMD EPYC).", "r²SCAN single point, 3 runs (64 atoms): from 25 s (16 k-points) to 45 s (9 k-points, spin-polarised) on 16 vCPUs (AMD EPYC), summing to 1.7 min.", "r²SCAN single point, 2 runs (8 atoms): 7 s (72 k-points) and 11 s (128 k-points) on 4 vCPUs.", "Together these used 50 vCPU-minutes.", "Its runs, timed or not, include those on the perfect crystal."]}}